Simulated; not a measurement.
{"series": "A free film of antipolar orthorhombic (Pbca) Hf0.5Zr0.5O2 with (011) faces, 8 layers of cations thick, at its crystal's own lattice, with n × (H2O taken up) on each face of the cell", "what_changes": "the number n", "about": "These values are gathered from the members' own records, and the series may have further members that aren't given here. A pair of members is compared in the methods that have both. The methods disagree on it if two put it in opposite orders, each by more than any stated margin, and it's otherwise too close to tell if one is within that margin. Signs are counted likewise. A percentage is null where the mean size is within the margin. Agreement between methods doesn't show that they're right.", "quantities": [{"quantity": "the mean surface energy of its two faces, against free H2O at 0 K, in J/m²", "methods_and_checks": ["Single points, in VASP unless another code is named, on r²SCAN+rVV10 structures that the learned potential PET-MAD searched, at 0 K with static nuclei. One-shot HSE06 is HSE06's energy and levels on r²SCAN+rVV10's orbitals, without self-consistency. r²SCAN+rVV10's adsorption energies of water, with no vibrations, against 10 heats measured on oxides' powders: 39% off on average (our mark is 25%), and 10 are too large in size; the changes between them are 59% off (mark 50%), and 26 of 33 go the right way. This missed our marks. r²SCAN+rVV10's adsorption energies of water and ammonia, with no vibrations, against 6 from thermal desorption off single faces of TiO2 and MgO: 24% off on average (our mark is 25%), and 5 are too large in size; the changes between them are 40% off (mark 50%), and 6 of 6 go the right way. This met our marks. r²SCAN+rVV10's surface energies with water, against 7 measured on powders: 62% off on average (our mark is 25%), and 0 are too large in size; the changes between them are 92% off (mark 50%), and 13 of 17 go the right way. This missed our marks. A search with twice the effort, from another seed, found a lower form, by over 0.02 J/m², in 3 of 34 films with an ending or moved ions that keep their phase. The largest gain was 0.09 J/m², or 8% of their mean surface energy. The records give the forms so found, but a film with no such start may have missed as much."], "members": [{"member": "n = 3", "note": "The bare film that its change counts from lies on another cut of the crystal, so that change includes rearranging the film from one cut to the other.", "r²SCAN+rVV10": 0.689, "r²SCAN": 0.523, "PBEsol": 0.492, "LDA": 0.502, "one-shot HSE06": 0.484}, {"member": "n = 6", "note": "It was cut through a plane of cations, which left at least one face grooved or stepped, with its outer plane only partly filled. Its layers here are equal groups of cations in order of their heights as cut, and one may span two planes.", "r²SCAN+rVV10": -0.103, "r²SCAN": -0.176, "PBEsol": -0.232, "LDA": -0.492, "one-shot HSE06": -0.079}], "agreement": {"margin": 0.02, "all methods": {"on_each_member's_sign": {"agree": 2, "disagree": 0}, "on_each_pair's_order": {"agree": 1, "disagree": 0}}, "r²SCAN against r²SCAN+rVV10": {"on_each_member's_sign": {"agree": 2, "disagree": 0}, "on_each_pair's_order": {"agree": 1, "disagree": 0}, "mean_difference": -0.119, "mean_absolute_difference_as_percent_of_the_mean_size": 30.2, "mean_absolute_difference_in_changes_between_members_as_percent_of_their_mean_size": 11.7}, "PBEsol against r²SCAN+rVV10": {"on_each_member's_sign": {"agree": 2, "disagree": 0}, "on_each_pair's_order": {"agree": 1, "disagree": 0}, "mean_difference": -0.163, "mean_absolute_difference_as_percent_of_the_mean_size": 41.2, "mean_absolute_difference_in_changes_between_members_as_percent_of_their_mean_size": 8.6}, "LDA against r²SCAN+rVV10": {"on_each_member's_sign": {"agree": 2, "disagree": 0}, "on_each_pair's_order": {"agree": 1, "disagree": 0}, "mean_difference": -0.288, "mean_absolute_difference_as_percent_of_the_mean_size": 72.7, "mean_absolute_difference_in_changes_between_members_as_percent_of_their_mean_size": 25.5}, "one-shot HSE06 against r²SCAN+rVV10": {"on_each_member's_sign": {"agree": 2, "disagree": 0}, "on_each_pair's_order": {"agree": 1, "disagree": 0}, "mean_difference": -0.0905, "mean_absolute_difference_as_percent_of_the_mean_size": 28.9, "mean_absolute_difference_in_changes_between_members_as_percent_of_their_mean_size": 28.9}}}, {"quantity": "the film's energy over the compound's usual crystal, against free H2O at 0 K, in meV per cation", "methods_and_checks": ["Single points, in VASP unless another code is named, on r²SCAN+rVV10 structures that the learned potential PET-MAD searched, at 0 K with static nuclei. One-shot HSE06 is HSE06's energy and levels on r²SCAN+rVV10's orbitals, without self-consistency. r²SCAN+rVV10's adsorption energies of water, with no vibrations, against 10 heats measured on oxides' powders: 39% off on average (our mark is 25%), and 10 are too large in size; the changes between them are 59% off (mark 50%), and 26 of 33 go the right way. This missed our marks. r²SCAN+rVV10's adsorption energies of water and ammonia, with no vibrations, against 6 from thermal desorption off single faces of TiO2 and MgO: 24% off on average (our mark is 25%), and 5 are too large in size; the changes between them are 40% off (mark 50%), and 6 of 6 go the right way. This met our marks. r²SCAN+rVV10's surface energies with water, against 7 measured on powders: 62% off on average (our mark is 25%), and 0 are too large in size; the changes between them are 92% off (mark 50%), and 13 of 17 go the right way. This missed our marks. A search with twice the effort, from another seed, found a lower form, by over 0.02 J/m², in 3 of 34 films with an ending or moved ions that keep their phase. The largest gain was 0.09 J/m², or 8% of their mean surface energy. The records give the forms so found, but a film with no such start may have missed as much."], "members": [{"member": "n = 3", "note": "The bare film that its change counts from lies on another cut of the crystal, so that change includes rearranging the film from one cut to the other.", "r²SCAN+rVV10": 217.9, "r²SCAN": 189.9, "PBEsol": 181.0, "LDA": 169.9, "one-shot HSE06": 192.7}, {"member": "n = 6", "note": "It was cut through a plane of cations, which left at least one face grooved or stepped, with its outer plane only partly filled. Its layers here are equal groups of cations in order of their heights as cut, and one may span two planes.", "r²SCAN+rVV10": -7.7, "r²SCAN": -9.3, "PBEsol": -25.2, "LDA": -113.2, "one-shot HSE06": 32.1}], "agreement": {"margin": 3.0, "all methods": {"on_each_member's_sign": {"agree": 1, "disagree": 1}, "on_each_pair's_order": {"agree": 1, "disagree": 0}}, "r²SCAN against r²SCAN+rVV10": {"on_each_member's_sign": {"agree": 2, "disagree": 0}, "on_each_pair's_order": {"agree": 1, "disagree": 0}, "mean_difference": -14.8, "mean_absolute_difference_as_percent_of_the_mean_size": 13.1, "mean_absolute_difference_in_changes_between_members_as_percent_of_their_mean_size": 11.7}, "PBEsol against r²SCAN+rVV10": {"on_each_member's_sign": {"agree": 2, "disagree": 0}, "on_each_pair's_order": {"agree": 1, "disagree": 0}, "mean_difference": -27.2, "mean_absolute_difference_as_percent_of_the_mean_size": 24.1, "mean_absolute_difference_in_changes_between_members_as_percent_of_their_mean_size": 8.6}, "LDA against r²SCAN+rVV10": {"on_each_member's_sign": {"agree": 2, "disagree": 0}, "on_each_pair's_order": {"agree": 1, "disagree": 0}, "mean_difference": -76.8, "mean_absolute_difference_as_percent_of_the_mean_size": 68.0, "mean_absolute_difference_in_changes_between_members_as_percent_of_their_mean_size": 25.5}, "one-shot HSE06 against r²SCAN+rVV10": {"on_each_member's_sign": {"agree": 1, "disagree": 1}, "on_each_pair's_order": {"agree": 1, "disagree": 0}, "mean_difference": 7.3, "mean_absolute_difference_as_percent_of_the_mean_size": 28.8, "mean_absolute_difference_in_changes_between_members_as_percent_of_their_mean_size": 28.8}}}, {"quantity": "the film's gap, in eV", "methods_and_checks": ["Single points, in VASP unless another code is named, on r²SCAN+rVV10 structures that the learned potential PET-MAD searched, at 0 K with static nuclei. One-shot HSE06 is HSE06's energy and levels on r²SCAN+rVV10's orbitals, without self-consistency. The crystals' ionisation energies in HSE06, one-shot or self-consistent, against 9 from photoemission on oxides and GaN: 7% off on average (our mark is 10%), and 3 are too large in size; the changes between them are 71% off (mark 50%), and 24 of 27 go the right way. This missed our marks. A search with twice the effort, from another seed, found a lower form, by over 0.02 J/m², in 3 of 34 films with an ending or moved ions that keep their phase. The largest gain was 0.09 J/m², or 8% of their mean surface energy. The records give the forms so found, but a film with no such start may have missed as much. With hydrogen on the faces, the levels depend on which of several nearly tied arrangements is lowest. In 33 of our first 94 watered films with several forms, those within 0.1 eV of each other differed by over 0.5 eV in the vacuum's step, and by up to 1.9 eV, or 30% of an ionisation energy. One-shot gaps are wider than self-consistent ones by 10% in TiO2, 32% in CeO2, and within 5% of them in our other compounds that had both."], "members": [{"member": "n = 3", "note": "The bare film that its change counts from lies on another cut of the crystal, so that change includes rearranging the film from one cut to the other.", "r²SCAN+rVV10": 4.42, "one-shot HSE06": 5.66}, {"member": "n = 6", "note": "It was cut through a plane of cations, which left at least one face grooved or stepped, with its outer plane only partly filled. Its layers here are equal groups of cations in order of their heights as cut, and one may span two planes.", "r²SCAN+rVV10": 4.53, "one-shot HSE06": 5.75}], "agreement": {"margin": 0.05, "one-shot HSE06 against r²SCAN+rVV10": {"on_each_member's_sign": {"agree": 2, "disagree": 0}, "on_each_pair's_order": {"agree": 1, "disagree": 0}, "mean_difference": 1.23, "mean_absolute_difference_as_percent_of_the_mean_size": 27.5, "mean_absolute_difference_in_changes_between_members_as_percent_of_their_mean_size": 18.2}}}, {"quantity": "the crystal's ionisation energy through the film's faces, as their mean, in eV", "methods_and_checks": ["Single points, in VASP unless another code is named, on r²SCAN+rVV10 structures that the learned potential PET-MAD searched, at 0 K with static nuclei. One-shot HSE06 is HSE06's energy and levels on r²SCAN+rVV10's orbitals, without self-consistency. The crystals' ionisation energies in HSE06, one-shot or self-consistent, against 9 from photoemission on oxides and GaN: 7% off on average (our mark is 10%), and 3 are too large in size; the changes between them are 71% off (mark 50%), and 24 of 27 go the right way. This missed our marks. A search with twice the effort, from another seed, found a lower form, by over 0.02 J/m², in 3 of 34 films with an ending or moved ions that keep their phase. The largest gain was 0.09 J/m², or 8% of their mean surface energy. The records give the forms so found, but a film with no such start may have missed as much. With hydrogen on the faces, the levels depend on which of several nearly tied arrangements is lowest. In 33 of our first 94 watered films with several forms, those within 0.1 eV of each other differed by over 0.5 eV in the vacuum's step, and by up to 1.9 eV, or 30% of an ionisation energy. One-shot gaps are wider than self-consistent ones by 10% in TiO2, 32% in CeO2, and within 5% of them in our other compounds that had both."], "members": [{"member": "n = 3", "note": "The bare film that its change counts from lies on another cut of the crystal, so that change includes rearranging the film from one cut to the other.", "r²SCAN+rVV10": 6.8, "one-shot HSE06": 7.56}, {"member": "n = 6", "note": "It was cut through a plane of cations, which left at least one face grooved or stepped, with its outer plane only partly filled. Its layers here are equal groups of cations in order of their heights as cut, and one may span two planes.", "r²SCAN+rVV10": 5.71, "one-shot HSE06": 6.46}], "agreement": {"margin": 0.05, "one-shot HSE06 against r²SCAN+rVV10": {"on_each_member's_sign": {"agree": 2, "disagree": 0}, "on_each_pair's_order": {"agree": 1, "disagree": 0}, "mean_difference": 0.755, "mean_absolute_difference_as_percent_of_the_mean_size": 12.1, "mean_absolute_difference_in_changes_between_members_as_percent_of_their_mean_size": 0.9}}}, {"quantity": "the energy of the change from the bare film, against free H2O at 0 K, in eV for each (H2O taken up)", "methods_and_checks": ["Single points, in VASP unless another code is named, on r²SCAN+rVV10 structures that the learned potential PET-MAD searched, at 0 K with static nuclei. One-shot HSE06 is HSE06's energy and levels on r²SCAN+rVV10's orbitals, without self-consistency. r²SCAN+rVV10's adsorption energies of water, with no vibrations, against 10 heats measured on oxides' powders: 39% off on average (our mark is 25%), and 10 are too large in size; the changes between them are 59% off (mark 50%), and 26 of 33 go the right way. This missed our marks. r²SCAN+rVV10's adsorption energies of water and ammonia, with no vibrations, against 6 from thermal desorption off single faces of TiO2 and MgO: 24% off on average (our mark is 25%), and 5 are too large in size; the changes between them are 40% off (mark 50%), and 6 of 6 go the right way. This met our marks. r²SCAN+rVV10's surface energies with water, against 7 measured on powders: 62% off on average (our mark is 25%), and 0 are too large in size; the changes between them are 92% off (mark 50%), and 13 of 17 go the right way. This missed our marks. A search with twice the effort, from another seed, found a lower form, by over 0.02 J/m², in 3 of 34 films with an ending or moved ions that keep their phase. The largest gain was 0.09 J/m², or 8% of their mean surface energy. The records give the forms so found, but a film with no such start may have missed as much."], "members": [{"member": "n = 3", "note": "The bare film that its change counts from lies on another cut of the crystal, so that change includes rearranging the film from one cut to the other.", "r²SCAN+rVV10": -1.835, "r²SCAN": -1.669, "PBEsol": -1.563, "LDA": -1.941, "one-shot HSE06": -1.507}, {"member": "n = 6", "note": "It was cut through a plane of cations, which left at least one face grooved or stepped, with its outer plane only partly filled. Its layers here are equal groups of cations in order of their heights as cut, and one may span two planes.", "r²SCAN+rVV10": -1.519, "r²SCAN": -1.365, "PBEsol": -1.331, "LDA": -1.726, "one-shot HSE06": -1.182}], "agreement": {"margin": 0.03, "all methods": {"on_each_member's_sign": {"agree": 2, "disagree": 0}, "on_each_pair's_order": {"agree": 1, "disagree": 0}}, "r²SCAN against r²SCAN+rVV10": {"on_each_member's_sign": {"agree": 2, "disagree": 0}, "on_each_pair's_order": {"agree": 1, "disagree": 0}, "mean_difference": 0.16, "mean_absolute_difference_as_percent_of_the_mean_size": 9.5, "mean_absolute_difference_in_changes_between_members_as_percent_of_their_mean_size": 3.8}, "PBEsol against r²SCAN+rVV10": {"on_each_member's_sign": {"agree": 2, "disagree": 0}, "on_each_pair's_order": {"agree": 1, "disagree": 0}, "mean_difference": 0.23, "mean_absolute_difference_as_percent_of_the_mean_size": 13.7, "mean_absolute_difference_in_changes_between_members_as_percent_of_their_mean_size": 26.6}, "LDA against r²SCAN+rVV10": {"on_each_member's_sign": {"agree": 2, "disagree": 0}, "on_each_pair's_order": {"agree": 1, "disagree": 0}, "mean_difference": -0.157, "mean_absolute_difference_as_percent_of_the_mean_size": 9.3, "mean_absolute_difference_in_changes_between_members_as_percent_of_their_mean_size": 32.0}, "one-shot HSE06 against r²SCAN+rVV10": {"on_each_member's_sign": {"agree": 2, "disagree": 0}, "on_each_pair's_order": {"agree": 1, "disagree": 0}, "mean_difference": 0.333, "mean_absolute_difference_as_percent_of_the_mean_size": 19.8, "mean_absolute_difference_in_changes_between_members_as_percent_of_their_mean_size": 2.8}}}, {"quantity": "the mean surface stress, in N/m", "methods_and_checks": ["Single points, in VASP unless another code is named, on r²SCAN+rVV10 structures that the learned potential PET-MAD searched, at 0 K with static nuclei. One-shot HSE06 is HSE06's energy and levels on r²SCAN+rVV10's orbitals, without self-consistency. It hasn't been checked against measurements. A search with twice the effort, from another seed, found a lower form, by over 0.02 J/m², in 3 of 34 films with an ending or moved ions that keep their phase. The largest gain was 0.09 J/m², or 8% of their mean surface energy. The records give the forms so found, but a film with no such start may have missed as much."], "members": [{"member": "n = 3", "note": "The bare film that its change counts from lies on another cut of the crystal, so that change includes rearranging the film from one cut to the other.", "r²SCAN+rVV10": 0.68}, {"member": "n = 6", "note": "It was cut through a plane of cations, which left at least one face grooved or stepped, with its outer plane only partly filled. Its layers here are equal groups of cations in order of their heights as cut, and one may span two planes.", "r²SCAN+rVV10": 0.63}]}]}